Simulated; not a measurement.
{"formula": "SrAcCuO4", "space_group": "Cmcm", "property": "magnetic ground state among collinear orders", "method": {"name": "r²SCAN", "program": "dft", "known_error": "On insulators without a U in our tests, it told rightly whether a magnet has a net moment or is an antiferromagnet in 124 of 135, missed measured ordered moments by 0.4 μB on average, and gave an order to 9 of 22 that really have none."}, "notes": ["The moments are spins alone, and a site's is that within a sphere whose radius is about 0.4 of its atom's shortest bond.", "A label such as O1 counts that element's sites, in the structure's order.", "The values with spin–orbit coupling rest on a further run, with no atom moved and the spins started along c. All the others leave it out."], "caution": "Some of these results are doubtful; see the notes after them.", "structure": {"cell": {"a": 5.475, "b": 12.783, "c": 5.487}, "sites": [["Sr", "4c", 0, 0.1096, 0.25], ["Cu", "4c", 0, 0.7512, 0.25], ["Ac", "4c", 0, 0.3871, 0.25], ["O", "4c", 0, 0.584, 0.25], ["O", "4c", 0, 0.9123, 0.25], ["O", "8d", 0.25, 0.25, 0]], "relaxed_in": "r²SCAN", "starting_structure": "a calculated one from the Alexandria database"}, "values": {"magnetic_order": "antiferromagnetic", "kind_of_order_is_decided_in_this_method": true, "net_moment_μB_per_formula_unit": 0.0, "site_moments_μB": {"Cu": [0.75, -0.75], "O1": [0.13, -0.13], "O2": [0.17, -0.17]}, "with_spin_orbit": {"sizes_of_spin_moments_μB": {"Cu": 0.75, "O": {"from": 0.0, "to": 0.17}}}, "without_it_on_the_same_k_points": {"sizes_of_spin_moments_μB": {"Cu": 0.75, "O": {"from": 0.0, "to": 0.17}}}, "list_of_orders": [{"order": "spins opposed in all of the Cu–Cu pairs at 3.86 Å, none at 5.45 Å, none at 6.97 Å and all at 7.01 Å", "energy_meV_per_magnetic_atom": -140}, {"order": "the ground state's order (spins opposed in all of the Cu–Cu pairs at 3.86 Å, none at 5.45 Å, all at 6.97 Å and none at 7.01 Å)", "energy_meV_per_magnetic_atom": -139}, {"order": "spins opposed in half of the Cu–Cu pairs at 3.86 Å, all at 5.45 Å, half at 6.97 Å and half at 7.01 Å (0.4 μB on Cu)", "energy_meV_per_magnetic_atom": -34}, {"order": "spins opposed in half of the Cu–Cu pairs at 3.86 Å, half at 5.45 Å, half at 6.97 Å and all at 7.01 Å (0.5 μB on Cu)", "energy_meV_per_magnetic_atom": -18.6}, {"order": "parallel spins (0.4 μB on Cu)", "energy_meV_per_magnetic_atom": 0}]}, "ground_state": {"method": "r²SCAN", "program": "dft", "energy_above_hull_meV_per_atom": 0}, "notes_on_the_results": {"notes": ["By their coarse meshes of k-points, the list's energies can be several meV off.", "Spins are opposed in all of the Cu–Cu pairs at 3.88 Å and in none at 5.48 Å. The spins form alternating (001) layers, 2.7 Å apart. The pairs that O bridges at over 140° are Cu–O–Cu at 3.88 Å (180°), all opposed.", "This is the lowest state found from 11 collinear starts. The list's distances and energies, per Cu, are from rougher runs with fewer k-points, on the structure relaxed from parallel spins. With the two compared states relaxed and with the full k-points, this state lies 150 meV per Cu below parallel spins. The order that is lowest in the list has no final run to set against this one, so the pattern of the opposed spins is in doubt. The list leaves out further states, from −17.1 up. In the list, the states at −34, −18.6 and 0 are metals.", "Without a U, the gap in r²SCAN of a compound with moments on an open d shell can be several times too narrow."]}}